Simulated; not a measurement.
{"formula": "Li2BiS3", "space_group": "P-1", "property": "spin–orbit splittings at the band edges", "method": {"name": "r²SCAN with spin–orbit coupling", "program": "dft", "known_error": "In our tests on 11 semiconductors with no atom heavier than tellurium, r²SCAN's split-off energies were typically 5% under the measured ones (in Carrier and Wei, arXiv:cond-mat/0403409), while its gaps are usually too narrow, and its spin splittings have had only one test against measurement (Sakano et al., arXiv:1205.3005)."}, "notes": ["The bands, and so the gap, were made self-consistent with spin–orbit coupling, with no atom moved.", "The crystal has an inversion, which with time reversal keeps every level twofold, so no band's spins are split.", "Coordinates of k are in the reciprocal axes of the conventional cell.", "The remaining notes are on the crystal's structure and ground state.", "Without spin–orbit coupling, the gap in r²SCAN of a compound of Pb, Bi or Po can be far wider than the real one, as it is in PbTe and Bi₂Te₃.", "With spin–orbit coupling a gap in r²SCAN is usually too narrow, so it needn't be nearer the real one than the gap without."], "caution": "The crystal's structure or ground state is in some doubt; see the notes after the results.", "structure": {"cell": {"a": 5.88, "b": 6.78, "c": 7.365, "alpha": 78.26, "beta": 69.19, "gamma": 73.48}, "sites": [["Li", "2i", 0.1006, 0.115, 0.2956], ["Li", "2i", 0.2353, 0.6963, 0.0369], ["Bi", "2i", 0.3246, 0.2766, 0.5912], ["S", "2i", 0.1165, 0.7427, 0.3785], ["S", "2i", 0.1542, 0.3731, -0.002], ["S", "2i", 0.4467, 0.9002, 0.7521]], "relaxed_in": "r²SCAN", "starting_structure": "a calculated one from the Alexandria database"}, "values": {"r²SCAN_gap_without_the_coupling_eV": 1.61, "r²SCAN_gap_with_the_coupling_eV": 1.34, "valence_top_at": "near k = (0.33, 0.07, 0.26)", "conduction_bottom_at": "zone-boundary point k = (0.5, 0.5, 0)", "valence_spin_splitting_meV": 0, "valence_spin_splitting_coefficient_α_eV_Å": 0, "conduction_spin_splitting_meV": 0, "conduction_spin_splitting_coefficient_α_eV_Å": 0}, "ground_state": {"method": "r²SCAN", "program": "dft", "energy_above_hull_meV_per_atom": 46, "magnetic_order": "none"}, "notes_on_the_results": {"notes": ["Without the coupling, neither edge is a threefold level that lies clear of the other bands, so no split-off energy is given.", "The remaining notes are on the crystal's structure and ground state.", "Learned potentials relaxed some other structures of this formula and put them higher, and DFT didn't calculate them, so one may still be lower."]}, "run_times": {"this_property": ["r²SCAN+SOC single point with band energies (12 atoms, 36 k-points, with a search for the band edges over many further k-points): 11 s on 16 vCPUs (Intel Xeon)."]}}